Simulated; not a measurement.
{"formula": "C16H14Cl2CuN4S2", "space_group": "P2_1/c", "property": "band gap", "method": {"name": "HSE06, without phonons or spin–orbit coupling", "program": "dft", "known_error": "In our tests on 44 magnetic insulators of 3d metals, HSE06 missed the measured gap, mostly an edge of absorption, by 0.7 eV on average, and was usually too wide."}, "notes": ["The least direct gap is taken within one spin.", "Excitations within a partly filled d shell can absorb light far below this gap.", "Coordinates of k are in the reciprocal axes of the conventional cell.", "The remaining notes are on the crystal's structure and ground state.", "r²SCAN binds monovalent Cu in halides too weakly against divalent Cu and the metal, by 0.3 to 0.5 eV for each Cu atom in our tests against measurement. So it makes the real CuCl, CuBr and CuI unstable, and halides with less Cu too stable.", "r²SCAN+rVV10 can choose the wrong magnetic order, or give one to a crystal that really has none."], "caution": "The crystal's structure or ground state is in some doubt; see the notes after the results.", "structure": {"cell": {"a": 8.546, "b": 9.897, "c": 12.091, "beta": 122.36}, "sites": [["Cu", "2a", 0, 0, 0], ["C", "4e", 0.0043, -0.0156, 0.6559], ["C", "4e", 0.0303, 0.5204, 0.7488], ["C", "4e", 0.158, 0.5965, 0.1952], ["C", "4e", 0.2319, 0.5934, 0.4054], ["C", "4e", 0.4311, 0.2179, 0.9248], ["C", "4e", 0.4698, 0.1368, 0.4647], ["C", "4e", 0.4798, 0.0924, 0.5779], ["C", "4e", 0.4905, 0.0431, 0.3872], ["N", "4e", 0.0803, 0.5211, 0.375], ["N", "4e", 0.2737, 0.6332, 0.3194], ["H", "4e", 0.0883, 0.5149, 0.9446], ["H", "4e", 0.149, 0.5811, 0.7704], ["H", "4e", 0.1901, 0.635, 0.1255], ["H", "4e", 0.3187, 0.2088, 0.8219], ["H", "4e", 0.3961, 0.1616, 0.9861], ["H", "4e", 0.4639, 0.1654, 0.6379], ["H", "4e", 0.479, 0.0763, 0.2974], ["S", "4e", 0.3783, 0.6299, 0.5715], ["Cl", "4e", 0.1349, 0.2041, 0.063]], "relaxed_in": "r²SCAN+rVV10", "starting_structure": "a measured one from the Crystallography Open Database"}, "values": {"band_gap_eV": 3.05, "gap_type": "between opposite spins", "valence_top_at": "Γ", "conduction_bottom_at": "zone-boundary point k = (0, 0.5, 0)", "least_direct_gap_eV": 3.14, "least_direct_gap_at": "zone-boundary point k = (0.5, 0, 0)", "sizes_of_the_largest_moments_within_atomic_spheres_μB": {"Cu": 0.64}}, "ground_state": {"method": "r²SCAN+rVV10", "program": "dft", "energy_above_hull_meV_per_atom": 266, "band_gap_eV": 1.37, "magnetic_order": "ferromagnetic", "kind_of_order_is_decided_in_this_method": false}, "notes_on_the_results": {"notes": ["The valence top is in the majority spin, and the conduction bottom in the other.", "The remaining notes are on the crystal's structure and ground state.", "Its volume ends 6% smaller than in the measured structure from which it began. The calculation leaves out thermal and zero-point expansion.", "The magnetic order is undecided, since the lowest states are too close to rank with confidence. The spins lie 7.8 Å or more apart and hardly couple, so they would be paramagnetic at all but the lowest temperatures."]}, "run_times": {"this_property": ["HSE06 single point with band energies (78 atoms, 12 k-points, bands at 7 k-points, spin-polarised): 90 s on 32 vCPUs (AMD EPYC)."]}}